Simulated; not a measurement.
{"formula": "ZrFe5B2", "space_group": "Immm", "property": "optical response and colour of a metal", "method": {"name": "r²SCAN", "program": "dft", "known_error": "In our tests on 21 metals, its reflectance near 633 nm missed the measured one by 4 percentage points in the median, but by 19 to 28 in copper, TiN and AuAl₂, and in an earlier test by 38 in VN."}, "notes": ["The spectrum is that of independent particles, without local fields or spin–orbit coupling. The free electrons' damping isn't calculated, but taken as 0.1 eV. The transitions between bands are smeared by 0.1 eV, and their lifetimes, which would smooth peaks and dips, are left out.", "A reflectance is a flat surface's at normal incidence, and the colour is that of its mirror reflection in daylight. They and ε are means over polarisations. The film is free-standing and has that mean ε, and the sunlight is AM1.5G. The sphere is far smaller than the wavelength, and a value for a range is a mean over photon energy.", "These are the figures of the magnetic order that is given, and can change much with that order. The plasma energy and colour can be far off if the moments are false.", "The lowest plasmon is taken as the first energy at which ε₁ rises through zero with an ε₂ under 2, or under 5 if that zero is sharp. The strongest peak of energy loss can lie far higher. Over 8 eV ε₁ often grazes zero, so the plasmon can be many eV wide, and another zero could have counted. Its energy hasn't been tested against measurement.", "The remaining notes are on the crystal's structure and ground state.", "r²SCAN puts the magnetic metals Cr, Fe and Co too low in energy beside many of their compounds, so one that has been made can seem unstable, most of all where that element is among its competing phases.", "r²SCAN can give a metal moments that are too large, or that the real one lacks, and can choose the wrong order."], "values": {"unscreened_plasma_energy_of_free_electrons_eV": 3.62, "least_unscreened_plasma_energy_over_polarisations_eV": 3.4, "polarisation_of_plasmon_and_onset": "along a", "lowest_plasmon_eV": 19.13, "interband_onset_eV": null, "reflectance_percent": {"450 nm": 52, "550 nm": 58, "633 nm": 60, "650 nm": 60}, "permittivity_at_633_nm": {"ε1": -2.5, "ε2": 26}, "interband_ε2": {"0.5 eV": 76, "0.75 eV": 51, "1 eV": 43, "1.25 eV": 37, "1.5 eV": 31, "2 eV": 25, "3 eV": 15, "5 eV": 8.1}, "plasmonic_quality_−ε1/ε2_at_633_nm": 0.1, "colour_CIELAB": {"L*": 81, "a*": 0, "b*": 5, "C*": 5}, "sunlight_absorbed_by_an_opaque_piece_percent": 39, "daylight_through_a_10_nm_film_percent": 20, "width_of_hyperbolic_range_eV": 0.0, "absorption_of_a_small_sphere_in_water_um2_per_um3": {"400 to 700 nm": 14, "700 to 1350 nm": 4.2}, "mean_interband_ε2_from_800_to_2500_nm": 45}, "structure": {"cell": {"a": 3.209, "b": 6.583, "c": 8.473}, "sites": [["Zr", "2a", 0, 0, 0], ["Fe", "2d", 0.5, 0, 0.5], ["Fe", "8l", 0, 0.1862, 0.3404], ["B", "4j", 0.5, 0, 0.2402]], "relaxed_in": "r²SCAN", "starting_structure": "a guess, made by putting other elements into a known structure and scaling its cell"}, "ground_state": {"method": "r²SCAN", "program": "dft", "energy_above_hull_meV_per_atom": 108, "magnetic_order": "ferromagnetic"}, "notes_on_the_results": {"notes": ["The free electrons' plasma energy is 3.62 eV (3.8 along a, 3.6 along b and 3.4 along c). The plasmon is given for light polarised along a, where the crystal conducts best. That polarisation's ε₁ first rises through zero at 0.80 eV, but with an ε₂ of 49 that is too damped to count as a plasmon. The lowest zero that is sharp, or has little loss, is the plasmon at 19.13 eV.", "For light polarised along a, the ε₂ of the transitions between bands is already over 1 at 0.3 eV, the lowest energy that is looked at, so no onset is given. A clear window, in which it stays under 1 just above the plasmon, is looked for only where the plasmon lies under 5 eV.", "At 633 nm, by axis, ε is 0.78 + 29i along a, −4.7 + 24i along b and −3.6 + 24i along c.", "The absorption of a small sphere of it in water has no strong, clear peak between 0.5 and 5 eV, but rises to 63 μm² per μm³ by 5 eV. The sphere's plasmon needs ε₁ near −3.5 and a small ε₂.", "From 0.81 eV to 2.01 eV, ε₁ is negative for one polarisation and positive for another, and that is the widest of several such stretches. But to count as hyperbolic it has to be larger in size than ε₂ in both, and no such range is 0.05 eV wide. Within that stretch it comes nearest at 1.60 eV, where ε is 4.0 + 30i along a, −5.7 + 29i along b and −1.7 + 31i along c."]}, "run_times": {"this_property": ["r²SCAN single point with independent-particle optics (8 atoms, 1,152 k-points, 115 bands, k·p interpolation between the k-points, spin-polarised): 93 s on 16 vCPUs (Intel Xeon)."]}}